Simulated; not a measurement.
{"formula": "BaIrO3", "space_group": "C2/m", "property": "magnetic ground state among collinear orders", "method": {"name": "r²SCAN", "program": "The DFT code, and the DFT code for spin–orbit coupling, in r²SCAN's locally collinear form", "known_error": "On oxides and halides that come out as metals without a U in our tests, it told rightly whether a magnet has a net moment or is an antiferromagnet in 25 of 44, and gave moments to 32 of 38 that have no magnetic order."}, "notes": ["The moments are spins alone, and a site's is that within a sphere whose radius is about 0.4 of its atom's shortest bond.", "A label such as Ir3 counts that element's sites, in the structure's order.", "The values with spin–orbit coupling rest on a further run, with no atom moved and the spins started along c. All the others leave it out.", "A real form can lie above another if it is made at high pressure or temperature. DFT can also misrank two forms, as r²SCAN puts rutile above anatase, and hcp Co above bcc.", "Without a U, r²SCAN can turn an insulating oxide or halide with moments into a metal.", "r²SCAN can give a metal moments that are too large, or that the real one lacks, and can choose the wrong order."], "caution": "Some of these results are doubtful; see the notes after them.", "values": {"magnetic_order": "antiferromagnetic", "kind_of_order_is_decided_in_this_method": false, "net_moment_μB_per_formula_unit": 0.0, "site_moments_μB": {"Ir3": [0.28, -0.28], "Ir4": [0.24, -0.24], "O2": [0.04, -0.04], "O4": [0.11, -0.11], "O5": [0.04, -0.04]}, "with_spin_orbit": {"sizes_of_spin_moments_μB": {"Ir": {"from": 0.0, "to": 0.26}}}, "without_it_on_the_same_k_points": {"sizes_of_spin_moments_μB": {"Ir": {"from": 0.0, "to": 0.28}}}, "list_of_orders": [{"order": "the ground state's order (spins opposed in none of the Ir3–Ir4 pairs at 4.02 Å, all of the Ir3–Ir3 pairs at 5.06 Å and none at 5.76 Å)", "energy_meV_per_magnetic_atom": 0.0}, {"order": "parallel spins", "energy_meV_per_magnetic_atom": 0}, {"order": "spins opposed in all of the Ir3–Ir4 pairs at 4.02 Å, none of the Ir3–Ir3 pairs at 5.06 Å and none at 5.76 Å", "energy_meV_per_magnetic_atom": 1.4}]}, "measured": ["The measured net moment is 0.03 μB per formula unit, a weak ferromagnet's, saturated only at 20 T, at 5 K (quoted by Cao et al., arXiv:cond-mat/0311398, 2003).", "A measured moment includes the orbital part, which a calculation without spin–orbit coupling leaves out.", "Measured: net moment 0.006 μB/atom (a weak ferromagnet's, saturated only at 20 T, at 5 K)."], "structure": {"cell": {"a": 10.083, "b": 5.759, "c": 14.894, "beta": 103.37}, "sites": [["Ba", "4i", 0.1339, 0, 0.426], ["Ba", "4i", 0.2708, 0, 0.7488], ["Ba", "4i", 0.3525, 0, 0.0765], ["Ir", "2a", 0, 0, 0], ["Ir", "2d", 0, 0.5, 0.5], ["Ir", "4i", 0.0366, 0, 0.174], ["Ir", "4i", 0.4222, 0, 0.3257], ["O", "4i", 0.1425, 0, 0.9239], ["O", "4i", 0.2146, 0, 0.27], ["O", "4i", 0.3855, 0, 0.596], ["O", "8j", 0.0471, 0.251, 0.7616], ["O", "8j", 0.1023, 0.232, 0.0935], ["O", "8j", 0.1137, 0.2601, 0.5836]], "relaxed_in": "r²SCAN", "starting_structure": "a measured one from the Crystallography Open Database"}, "ground_state": {"method": "r²SCAN", "program": "The DFT code, and the DFT code for spin–orbit coupling, in r²SCAN's locally collinear form", "energy_above_hull_meV_per_atom": 11}, "notes_on_the_results": {"notes": ["The spins' common axis was held where it started, and another may be lower in energy.", "With spin–orbit coupling, Ir's spin density can point many ways within each atom, and r²SCAN has no unique form for that. The run with it takes the locally collinear form, which follows the spin's direction at each point. The gap and Ir's spin can depend strongly on that choice, and on the code. The projected form, which is the DFT code's default and takes only the spin along one axis, tends to give narrower gaps, and the multicollinear form wider ones. None is known to be the most accurate.", "The integral of the spin density's size, whatever its direction, is 0.37 μB per formula unit with the coupling and 0.41 without it.", "By their coarse meshes of k-points, the list's energies can be several meV off.", "The crystal lies 11 meV per atom above another structure of this formula, one from our own calculations in space group Pnma.", "The magnetic order is undecided, since the lowest states are too close to rank with confidence. One of them has a net moment of 0.3 μB per formula unit, and the values are for another. Spins are parallel out to 4.02 Å, and opposed in all of the Ir3–Ir3 pairs at 5.06 Å and in all of the Ir4–Ir4 pairs at 5.07 Å. The spins form (001) layers 2.2 to 5.1 Å apart, two up and two down. The pairs that O bridges at over 140° are Ir–O–Ir at 3.99 Å (164°) and 4.02 Å (159°), all parallel.", "This is the lowest state found from 20 collinear starts. The list's distances and energies, per magnetic atom, are from rougher runs with fewer k-points, on the structure relaxed from parallel spins. With the full k-points, and relaxed only where that promised a gain, this state lies 0.3 meV per magnetic atom below parallel spins. The list leaves out further states, from +7.6 up. The atoms that count as magnetic here are 2/3 of the Ir."]}}